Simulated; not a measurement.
{"formula": "ScOCl", "space_group": "Pmmn", "property": "point defect", "of": {"defect": "Cl vacancy"}, "method": {"name": "r²SCAN+rVV10 supercell at one k-point, searched from several starting structures in PBEsol, corrected for its size, and set against HSE06's band edges", "program": "VASP 6.6.1, with our DFT code for the band edges and the permittivity, and pydefect 0.10.1 for the correction", "known_error": "Seven anion vacancies' levels were 0.6 eV from measured ones on average; formation energies were 0.5 eV off for Schottky and Frenkel pairs, nearly all in halides, and a like calculation of neutral oxygen vacancies was 0.8 eV off."}, "notes": ["Charges from +1 to −1 were calculated, in a supercell of 48 atoms whose images lie 10.5 Å apart. There, at one mean-value k-point, away from Γ, VASP relaxed five defect structures with PBEsol, and then, with r²SCAN+rVV10, the best at each charge that the defect held. A relaxation stops, often at its first step in the second functional, once it is predicted to gain under 4 meV more in the first or 8 meV in the second, and that gain is counted. One that runs out of steps may have up to 50 meV left. The size correction (after Kumagai and Oba) uses a static permittivity of 4.5 to 12.5 by axis.", "The remaining notes are on the crystal's structure and ground state.", "The gap in r²SCAN+rVV10 is typically 20 to 30% too narrow, by our tests."], "caution": "Some of these results are doubtful; see the notes after them.", "structure": {"origin_choice": 2, "cell": {"a": 3.46, "b": 3.941, "c": 8.097}, "sites": [["Sc", "2a", 0.25, 0.25, 0.1162], ["O", "2b", 0.25, 0.75, 0.0384], ["Cl", "2b", 0.25, 0.75, 0.6606]], "relaxed_in": "r²SCAN+rVV10", "starting_structure": "a calculated one from the Materials Cloud three-dimensional crystals database, as copied in the data set Massive Atomic Diversity"}, "values": {"host_band_gap_eV": 6.0, "stable_charges": [1, 0], "further_charges_may_be_stable": true, "transition_levels": [{"charges": "+1/0", "above_valence_band_eV": 4.49, "below_conduction_band_eV": 1.51}], "formation_energy_with_fermi_level_at_valence_band_top_eV": {"+1": -3.29, "0": 1.19}, "formation_energy_with_fermi_level_in_mid_gap_eV": -0.29, "growth_for_these_energies": {"favours_the_defect": "most", "chemical_potentials_from_elements_at_0_K_eV": {"Cl": -3.44}, "in_equilibrium_with": ["solid Sc₂O₃ from the Materials Project", "solid Sc₂Cl₃ from our own calculations"]}, "opposite_growth": {"chemical_potentials_from_elements_at_0_K_eV": {"Cl": -1.2}, "in_equilibrium_with": ["Cl₂ gas at 1000 K and 1 bar"], "adds_to_formation_energy_eV": 2.24}, "unpaired_electrons": {"+1": 0, "0": 1}, "capture_of_a_carrier": {"charge_before": 0, "captures": "hole", "zero_phonon_line_eV": 4.49, "relaxation_energy_eV": 1.03, "mean_phonon_energy_meV": 49, "huang_rhys_factor": 20.9, "classical_barrier_to_nonradiative_capture_eV": 2.89, "emission_peak_if_radiative_eV": 3.46, "emission_width_at_300_K_eV": 0.62}}, "ground_state": {"method": "r²SCAN+rVV10", "program": "our DFT code", "energy_above_hull_meV_per_atom": 18, "magnetic_order": "none"}, "notes_on_the_results": {"notes": ["Aligned by the mean electrostatic potential, HSE06's valence-band top lies 0.55 eV below r²SCAN+rVV10's, and its conduction-band bottom 0.63 eV above r²SCAN+rVV10's, whose gap is 4.81 eV with the supercell's settings. Unless it is said below, a deep level stays put while those edges move, so its depth changes by that edge's shift.", "At a charge of +1, its 2 nearest Sc (at first 2.50 Å away) move about 0.15 Å outwards. At a charge of 0, with one unpaired electron and 84% of the atoms' spin on two Sc, its 2 nearest Sc (at first 2.50 Å away) move by under 0.05 Å on average.", "At a charge of 0 the defect can capture a hole from the valence-band top, which frees 4.49 eV. The atoms then move, by 2.9 amu^½ Å in mass-weighted distance, and give 1.03 eV to phonons, so the emission peaks at 3.46 eV. Of that relaxation, 0.34 eV is the correction for the cell's size, mostly for the ions' polarisation beyond it. The motion and its forces are only those within the cell. By the forces that set off that motion, the phonons' mean energy is 49 meV, and so the Huang–Rhys factor is 21. That makes the band 0.53 eV wide at half its height in the cold, and 0.62 eV at 300 K. The two states' parabolas cross 2.9 eV up, which is the classical barrier to capture without light. Any error in HSE06's gap passes into these energies. Stiff modes rule the phonons' mean energy, so the Huang–Rhys factor is a lower bound. The hole is taken from its band's edge, though by this method it first traps itself in this crystal, by 0.78 eV, which would lower the zero-phonon line by as much. In our tests in GaN, this method's emission peaks were 0.15 to 0.9 eV too low.", "With the Fermi level at the conduction-band bottom, O on Cl's site and a distant vacancy of O together cost 1.1 eV less, so there this vacancy may turn into such a pair.", "Cl₂ and O₂ are taken as no richer than at 1000 K and 1 bar, and all else is at 0 K. With the Fermi level less than 3.29 eV above the valence-band top its energy is below zero, so it would form until it had pushed the Fermi level back.", "HSE06 often makes so wide a gap too narrow, by a few tenths of an eV or, in the widest, by over 2 eV, so levels may lie further from one edge or both than is given, and one just inside the true gap may be missed. The edges' error also passes into the formation energies of charged states, and of those with a shallow or localised carrier.", "The remaining notes are on the crystal's structure and ground state.", "The crystal lies 18 meV per atom above another structure of this formula, one built by analogy with a form of YOCl, in space group R-3m."]}, "run_times": {"this_property": ["Our DFT code, r²SCAN single point, 2 runs (6 atoms): 5 s (80 k-points) and 8 s (336 k-points) on 4 vCPUs (AMD EPYC).", "Our DFT code, r²SCAN single point with band energies, 2 runs (6 atoms, 80 k-points): 5 s (bands at 4 k-points) and 9 s (bands at 127 k-points) on 4 vCPUs (AMD EPYC).", "Our DFT code, HSE06 single point with band energies (6 atoms, 64 k-points, bands at 3 k-points): 24 s on 16 vCPUs (Intel Xeon).", "Our DFT code, r²SCAN single point with band energies (6 atoms, 216 k-points, bands at 4 k-points): 6 s on 4 vCPUs (Intel Xeon).", "Our DFT code, r²SCAN DFPT Γ-point phonons, permittivity and Born charges with their ground state (6 atoms, 80 k-points, further k-points of its own for the field's response): 29 s on 4 vCPUs (Intel Xeon).", "pydefect, finite-size charge corrections, 6 runs: 2 to 3 s each on 4 vCPUs, summing to 15 s.", "Its runs, timed or not, include those on the perfect crystal, and any on an element, but not those behind its hull of competing phases."]}}